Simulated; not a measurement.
{"formula": "Ca2Zr3O8", "space_group": "C2/m", "property": "point defect", "of": {"defect": "Cl on O's site", "site": ["O", "4i", 0.3968, 0, 0.5687]}, "method": {"name": "r²SCAN supercell at one k-point, searched from several starting structures in PBEsol, relaxed in VASP, given its energies by single points in our DFT code, corrected for its size, and set against HSE06's band edges", "program": "VASP 6.6.1 for the supercells' structures, with our DFT code for their energies, our DFT code for the band edges and the permittivity, and pydefect 0.10.1 for the correction", "known_error": "Twenty donors' levels were 0.15 eV from measured ones on average, but the seven deeper than 0.1 eV were 0.4 off and the worst 1.4; formation energies were 0.5 eV off for Schottky and Frenkel pairs, nearly all in halides, and a like calculation of neutral oxygen vacancies was 0.8 eV off. All those tests but the oxygen vacancies' had VASP's energies for the supercells, and not our DFT code's. The cells weren't relaxed again in our DFT code, which would usually change the energies only slightly. A capture's relaxation and emission peak are more sensitive to that."}, "notes": ["The remaining notes are on the crystal's structure and ground state.", "The gap in r²SCAN is typically 20 to 30% too narrow, by our tests."], "caution": "Some of these results are doubtful; see the notes after them.", "structure": {"cell": {"a": 11.301, "b": 6.514, "c": 5.422, "beta": 111.2}, "sites": [["Ca", "4i", 0.2799, 0, 0.849], ["Zr", "2a", 0, 0, 0], ["Zr", "4h", 0, 0.2639, 0.5], ["O", "4i", 0.1017, 0, 0.4138], ["O", "4i", 0.3968, 0, 0.5687], ["O", "8j", 0.1109, 0.2185, 0.8974]], "relaxed_in": "r²SCAN", "starting_structure": "a calculated one from the Open Quantum Materials Database"}, "values": {"host_band_gap_eV": 5.39, "stable_charges": [1, 0], "further_charges_may_be_stable": true, "transition_levels": [{"charges": "+1/0", "above_valence_band_eV": 4.65, "below_conduction_band_eV": 0.75, "kind": "electron localised at the defect"}], "formation_energy_with_fermi_level_at_valence_band_top_eV": {"+1": -3.32, "0": 1.32, "-1": 7.1}, "formation_energy_with_fermi_level_in_mid_gap_eV": -0.63, "growth_for_these_energies": {"favours_the_defect": "most", "chemical_potentials_from_elements_at_0_K_eV": {"Cl": -3.46, "O": -5.43}, "in_equilibrium_with": ["the phases into which the crystal would decompose, in its place", "solid CaZrO₃ from the Materials Project", "solid CaCl₂ from the Materials Project", "solid ZrO (structure by analogy)"]}, "unpaired_electrons": {"+1": 0, "0": 1}, "capture_of_a_carrier": {"charge_before": 0, "captures": "hole", "zero_phonon_line_eV": 4.65, "relaxation_energy_eV": 1.12, "mean_phonon_energy_meV": 62, "huang_rhys_factor": 18.2, "classical_barrier_to_nonradiative_capture_eV": 2.76, "emission_peak_if_radiative_eV": 3.52, "emission_width_at_300_K_eV": 0.68}}, "ground_state": {"method": "r²SCAN", "program": "our DFT code", "energy_above_hull_meV_per_atom": 59, "magnetic_order": "none"}, "notes_on_the_results": {"notes": ["Charges from +1 to −1 were calculated, in a supercell of 65 atoms whose images lie 9.7 Å apart. There, at one mean-value k-point, away from Γ, VASP relaxed 13 defect structures with PBEsol, and then, with r²SCAN, the best at each charge that the defect held. A relaxation stops, often at its first step in the second functional, once it is predicted to gain under 4 meV more in the first or 8 meV in the second, and that gain is counted. One that runs out of steps may have up to 50 meV left. The size correction (after Kumagai and Oba) uses a static permittivity of 10.7 to 19.2 by axis. Of three sites it is on the one that is lowest at a charge of +1, by 0.32 and 0.41 eV in PBEsol. Its other charges were started only there, and on another site its levels may differ.", "Aligned by the mean electrostatic potential, HSE06's valence-band top lies 0.72 eV below r²SCAN's, and its conduction-band bottom 0.36 eV above r²SCAN's, whose gap is 4.32 eV with the supercell's settings. Unless it is said below, a deep level stays put while those edges move, so its depth changes by that edge's shift.", "The formation energies and levels are from single points in our DFT code with r²SCAN, at the same k-point, on the structures that VASP relaxed: the perfect cell's and the defect's at charges of +1, 0 and −1, and also as the trapped electron distorts it. The elements' energies are our DFT code's too, as the chemical potentials are. The structures, the spins, the orbitals that decide which states count and the relaxation that follows a capture are VASP's. So are r²SCAN's own gap and band edges above, and the energy by which the perfect crystal traps a carrier, which therefore compares only roughly with the energies here.", "At the level (+1/0) the electron is localised on a pair of Zr that were 3.12 Å apart. Its energy is taken from the orbital that it fills, in the distorted cell with that orbital empty, since r²SCAN would spread it out, and moves with the conduction-band bottom from r²SCAN to HSE06. It isn't known whether the defect can turn negative, since no starting structure put a second electron into the first one's distortion.", "At a charge of +1, it has 2 Zr at 2.58 Å, 1 Ca at 2.69 Å and 4 O at 2.72 to 3.11 Å, where O had 2 Zr at 2.04 Å, 1 Ca at 2.35 Å and 3 O at 2.69 to 3.10 Å, and lies 0.5 Å off the site. At a charge of 0 the defect has the localised electron. It is shared by two Zr, which close from 3.12 to 2.93 Å and hold 45% and 30% of its orbital.", "These energies put the crystal 59 meV per atom above its competing phases of other formulas, so it is taken as level with them, which narrows the chemical potentials' range or fixes them.", "At a charge of 0 the defect can capture a hole from the valence-band top, which frees 4.65 eV. The atoms then move, by 2.2 amu^½ Å in mass-weighted distance, and give 1.12 eV to phonons, so the emission peaks at 3.52 eV. Of that relaxation, 0.39 eV is the correction for the cell's size, mostly for the ions' polarisation beyond it. The motion and its forces are only those within the cell. By the forces that set off that motion, the phonons' mean energy is 62 meV, and so the Huang–Rhys factor is 18. That makes the band 0.62 eV wide at half its height in the cold, and 0.68 eV at 300 K. The two states' parabolas cross 2.8 eV up, which is the classical barrier to capture without light. Any error in HSE06's gap passes into these energies. Stiff modes rule the phonons' mean energy, so the Huang–Rhys factor is a lower bound. The hole is taken from its band's edge, though by this method it first traps itself in this crystal, by 0.78 eV, which would lower the zero-phonon line by as much. In our tests in GaN, this method's emission peaks were 0.15 to 0.9 eV too low.", "At a charge of −1 the extra electrons spread widely from each of the search's usual starting structures that settled in PBEsol, whose conduction band lies too low. So four distorted starting structures were relaxed again at a k-point where that band lies 0.23 eV higher. The lowest structure that kept those electrons localised was relaxed in r²SCAN at the usual k-point, and kept them there too.", "By this method an electron also traps itself in the perfect crystal, by 0.31 eV, so no more than the rest of its depth binds it to the defect.", "Cl₂ and O₂ are taken as no richer than at 1000 K and 1 bar, and all else is at 0 K. With the Fermi level less than 3.32 eV above the valence-band top its energy is below zero, so it would form until it had pushed the Fermi level back. No growth is in equilibrium with so unstable a crystal. Its own atoms' chemical potentials are on average 0.06 eV higher than those that are used, and one element's may be many times that, which would shift the formation energies, but not the levels. The supercell's shape and volume were held, and the strain around this Cl reaches its images, so the formation energies may be too high or too low.", "Only the nearest neighbours are listed, so longer bonds may be left out. HSE06 often makes so wide a gap too narrow, by a few tenths of an eV or, in the widest, by over 2 eV, so levels may lie further from one edge or both than is given, and one just inside the true gap may be missed. The edges' error also passes into the formation energies of charged states, and of those with a shallow or localised carrier.", "The remaining notes are on the crystal's structure and ground state.", "Learned potentials relaxed some other structures of this formula and put them higher, and DFT didn't calculate them, so one may still be lower."]}, "run_times": {"this_property": ["Our DFT code, r²SCAN single point, 6 runs: from 6 s (13 atoms, 60 k-points) to 71 s (65 atoms, 1 k-point, charged cell) on 4 vCPUs (Intel Xeon), summing to 3.9 min.", "Our DFT code, HSE06 single point with band energies (13 atoms, 30 k-points, bands at 6 k-points): 40 s on 16 vCPUs (AMD EPYC).", "Our DFT code, r²SCAN single point with band energies (13 atoms, 135 k-points, bands at 4 k-points): 13 s on 4 vCPUs (Intel Xeon 6975P-C).", "Our DFT code, r²SCAN DFPT Γ-point phonons, permittivity and Born charges with their ground state (13 atoms, 60 k-points, further k-points of its own for the field's response): 16 s on 16 vCPUs (AMD EPYC).", "pydefect, finite-size charge corrections, 17 runs: 2 to 4 s each on 4 vCPUs, summing to 42 s.", "Our DFT code, r²SCAN single point with band energies (13 atoms, 135 k-points, bands at 15 k-points): 42 s on 4 vCPUs (Intel Xeon).", "Its runs, timed or not, include those on the perfect crystal, and any on an element, but not those behind its hull of competing phases."]}}